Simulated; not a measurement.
{"formula": "AgPb2PaS5", "space_group": "Cmc2_1", "property": "spin–orbit splittings at the band edges", "method": {"name": "r²SCAN with spin–orbit coupling", "program": "dft", "known_error": "In our tests on 11 semiconductors with no atom heavier than tellurium, r²SCAN's split-off energies were typically 5% under the measured ones (in Carrier and Wei, arXiv:cond-mat/0403409), while its gaps are usually too narrow, and its spin splittings have had only one test against measurement (Sakano et al., arXiv:1205.3005)."}, "notes": ["The bands, and so the gap, were made self-consistent with spin–orbit coupling, with no atom moved.", "Coordinates of k are in the reciprocal axes of the conventional cell.", "The remaining notes are on the crystal's structure and ground state.", "Few compounds of Pa have been made, so a missing competing phase is likelier than usual.", "r²SCAN+rVV10 puts Cu's and Ag's filled d levels too high, so such a compound's gap is typically 0.6 to 1.1 eV too narrow, and can close.", "With spin–orbit coupling a gap in r²SCAN+rVV10 is usually too narrow, so it needn't be nearer the real one than the gap without."], "values": {"r²SCAN_gap_without_the_coupling_eV": 1.28, "r²SCAN_gap_with_the_coupling_eV": 1.07, "valence_top_at": "near k = (0.03, 1, 0)", "conduction_bottom_at": "near k = (0.44, 0.5, 0)", "valence_spin_splitting_meV": 3, "conduction_spin_splitting_meV": 24, "conduction_spin_splitting_coefficient_α_eV_Å": 0.19}, "structure": {"cell": {"a": 4.052, "b": 17.284, "c": 12.741}, "sites": [["Ag", "4a", 0, 0.0658, 0], ["Pb", "4a", 0, 0.393, 0.151], ["Pb", "4a", 0, 0.4067, 0.794], ["Pa", "4a", 0, 0.2845, 0.4253], ["S", "4a", 0, 0.0007, 0.1718], ["S", "4a", 0, 0.1325, 0.4452], ["S", "4a", 0, 0.2098, 0.0601], ["S", "4a", 0, 0.2305, 0.7879], ["S", "4a", 0, 0.4325, 0.3821]], "relaxed_in": "r²SCAN+rVV10", "starting_structure": "a calculated one from the Alexandria database"}, "ground_state": {"method": "r²SCAN+rVV10", "program": "dft", "energy_above_hull_meV_per_atom": 4, "magnetic_order": "none"}, "notes_on_the_results": {"notes": ["Without the coupling, neither edge is a threefold level that lies clear of the other bands, so no split-off energy is given.", "Spins at the valence edge: the band's two branches lie 3.3 meV apart. The edge lies 0.043 Å⁻¹ from the zone-boundary point k = (0, 1, 0), where time reversal makes them meet, and 3.4 meV higher than the band there. That is more than the splitting, so the edge has been moved by something else, and no linear coefficient describes it. Close to that point the band's branches part by 2αk, with α of 0.08 eV Å along [1 0 0], under 0.05 along [0 1 0], and next to nothing at right angles to both, which doesn't count as the edge's.", "Spins at the conduction edge: the band's two branches lie 24 meV apart. The edge lies 0.086 Å⁻¹ from the zone-boundary point k = (0.5, 0.5, 0), where time reversal makes them meet, and 7.9 meV lower than the band there. Near that point they part by 2αk, with a linear coefficient α of 0.19 eV Å roughly along [1 0 0], 0.08 along [0 0 1], and next to nothing at right angles to both. The spins keep mostly to one axis, along [2 3 0]. Their component along it makes up 99% of their squared length, with each direction of k weighted by its splitting squared. But the spin–orbit field that splits the branches keeps less to one axis than the spins do, since they follow it more fully along some axes than along others. The field's share, which is the largest α² over the sum of α² along α's three principal axes, is 85%, and counts as the overall share. Rashba's pattern makes up 49% of the spins' squared length, with the same weights."]}, "run_times": {"this_property": ["r²SCAN single point (18 atoms, 24 k-points): 42 s on 4 vCPUs (Intel Xeon).", "r²SCAN single point (18 atoms, 120 k-points): 10 s on 16 vCPUs (AMD EPYC).", "r²SCAN single point with band energies, 2 runs (18 atoms, 24 k-points): 8 s (bands at 28 k-points) and 53 s (bands at 49 k-points) on 16 vCPUs.", "r²SCAN single point with band energies (18 atoms, 24 k-points, bands at 17 k-points): 62 s on 4 vCPUs (Intel Xeon).", "r²SCAN+SOC single point with band energies (18 atoms, 24 k-points, with a search for the band edges over many further k-points): 91 s on 16 vCPUs (Intel Xeon).", "Together these used 50 vCPU-minutes."]}}